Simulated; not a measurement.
{"formula": "Sr2VN3", "space_group": "Cmcm", "property": "relaxed structure and formation energy", "method": {"name": "r²SCAN", "program": "dft", "known_error": "On compounds other than oxides and halides in our tests, it missed measured formation enthalpies by 0.06 eV per atom and volumes by 1.6% on average. Its competing phases and elements may have used any of our builds. Put on one zero, their energies agreed within 0.13 meV per atom in nine of ten, but about one magnetic run in fifty ended in another state."}, "notes": ["The hull is built from a list of measured and predicted phases of these elements, in the same method. Most of those were relaxed by a learned potential and then loosely by DFT, which in a few left the potential's cell as it was.", "In our tests the cohesive energies of 22 transition metals missed by 0.4 eV per atom on average, and a compound carries its elements' errors in proportion.", "A label such as N1 counts that element's sites, in the structure's order.", "The formation energy is relative to fcc Sr (ferromagnetic in r²SCAN, unlike the real metal; the moments lower that metal by about 8 meV per Sr atom), bcc V and N₂ molecules.", "The gap in r²SCAN is typically 20 to 30% too narrow, by our tests."], "caution": "Some of these results are doubtful; see the notes after them.", "values": {"formation_energy_eV_per_atom": -1.271, "energy_above_hull_meV_per_atom": 84, "cohesive_energy_eV_per_atom": 5.04, "band_gap_eV": 1.13, "gap_is_direct": false, "least_direct_gap_eV": 1.31, "density_g_per_cm3": 4.4, "volume_Å3_per_atom": 16.86, "magnetic_order": "none", "dimensions_of_bonding": 3, "is_polar": false, "nearest_neighbours_Å": {"V–N": 1.78, "Sr–N": 2.51}, "neighbours": {"Sr": "6 N at 2.51 to 2.86 Å", "V": "4 N (2 at 1.78 and 2 at 1.82 Å) [VN₄ tetrahedron, angles 102 to 118°]", "N1": "2 V at 1.82 Å (180° apart) and 4 Sr at 2.80 Å", "N2": "1 V at 1.78 Å and 4 Sr (1 at 2.51, 1 at 2.54 and 2 at 2.86 Å)"}, "shortest_distances_of_other_pairs_Å": {"Sr–V": 3.32, "Sr–Sr": 3.42, "V–V": 3.65}, "lowest_mixture_of_other_formulas": [{"formula": "Sr5V2N6", "space_group": "C2/c", "share_of_atoms": 0.542, "formation_energy_eV_per_atom": -1.184, "structure_is_from": "the Materials Project"}, {"formula": "SrVN2", "space_group": "P2_1/c", "share_of_atoms": 0.333, "formation_energy_eV_per_atom": -1.278, "structure_is_from": "the Materials Project"}, {"formula": "SrN2", "space_group": "I4/mmm", "share_of_atoms": 0.125, "formation_energy_eV_per_atom": -0.654, "structure_is_from": "the Materials Project"}], "energy_above_that_mixture_meV_per_atom": -121}, "structure": {"cell": {"a": 11.397, "b": 6.269, "c": 5.662}, "sites": [["Sr", "8g", 0.15, 0.2712, 0.25], ["V", "4c", 0, 0.8166, 0.25], ["N", "4a", 0, 0, 0], ["N", "8g", 0.1337, 0.6712, 0.25]], "relaxed_in": "r²SCAN", "before_relaxation": {"source": "a guess, made by putting other elements into a known structure and scaling its cell", "space_group": "Cmc2_1", "cell": {"a": 11.108, "b": 6.525, "c": 5.674}, "sites": [["Sr", "8b", 0.165, 0.1656, 0], ["V", "4a", 0, 0.3362, 0.4945], ["N", "4a", 0, 0.3633, 0.1285], ["N", "8b", 0.1489, 0.1836, 0.5823]]}}, "notes_on_the_results": {"notes": ["DFT reaches this structure both by itself and after a learned potential has taken the relaxation's first steps. No distortion of lower symmetry was looked for, except any that an order of spins or orbitals brings, so the crystal may be unstable against one.", "The crystal's relaxation began in space group Cmc2_1 with 12 atoms in the primitive cell, and ended within 0.03 Å of the higher symmetry of space group Cmcm.", "Through its 6 N, Sr shares edges with 5 Sr and 3 V, and corners with 8 Sr (Sr–N–Sr 100 to 180°) and 2 V. Through its 4 N, V shares edges with 6 Sr, and corners with 4 Sr and 2 V (V–N–V 180°).", "The crystal lies 84 meV per atom above another structure of this formula, one from the Materials Project in space group C2/c. That structure has a formation energy of −1.355 eV per atom and 16.0 Å³ per atom, and is listed with 24 atoms in its primitive cell. On its own mesh of k-points, that structure's gap is 1.9 eV in r²SCAN. The Materials Project or the COD lists a sample in that space group.", "No moments survive from a start with parallel spins.", "The band gap is indirect, from a point near k = (0, 0.37, 0.12) to the zone-boundary point k = (1, 0, 0). The least direct gap lies at Γ. Here k is in the reciprocal axes of the conventional cell."]}, "run_times": {"relaxation_and_ground_state": ["The learned potential PET-OMat, first guess at the structure, which DFT may not use (12 atoms): 8 s on 4 vCPUs (Intel Xeon).", "r²SCAN single point, 2 runs (12 atoms, 48 k-points, spin-polarised): 17 to 18 s each on 4 vCPUs (Intel Xeon).", "r²SCAN relaxation, 2 runs (12 atoms): 23 s (36 k-points, 10 steps) and 25 s (48 k-points, 7 steps) on 4 vCPUs (Intel Xeon).", "r²SCAN relaxation (12 atoms, 200 k-points, 2 steps): 7 s on 16 vCPUs (AMD EPYC).", "r²SCAN single point with band energies, 2 runs (12 atoms, 48 k-points): 11 s (bands at 24 k-points) and 18 s (bands at 59 k-points) on 4 vCPUs (Intel Xeon).", "Together these used 9.9 vCPU-minutes."]}}